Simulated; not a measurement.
{"formula": "Y3Al5O12", "space_group": "Ia-3d", "property": "the optical frequencies, with the atoms that move in each", "method": {"name": "lattice dynamics at Γ, starting from the crystal as relaxed in r²SCAN+D4", "program": "our DFT code", "run_in": "r²SCAN+D4", "as_run": ["Our DFT code calculated the vibrations at Γ from displacements in r²SCAN+D4, for the relaxed crystal."], "in_general": "The harmonic frequencies at the zone centre of the primitive cell are calculated in the ground state's own method and magnetic order, for a metal or an insulator. They leave out the longitudinal shift, anharmonicity and the rest of the zone, so they can't show that a crystal is stable. Against 15 or more crystals' measurements, r²SCAN's and HSE06's highest frequency was typically 2 or 3% off, more if soft. Our DFT code gives the force constants, or VASP the forces on displaced atoms, from which our own scripts take them. The scripts impose the crystal's symmetry and the acoustic sum rule, and find the modes."}, "notes": ["Our DFT code calculated the vibrations at Γ from displacements in r²SCAN+D4, for the relaxed crystal."], "structure": {"cell": {"a": 11.983}, "sites": [["Y", "24c", 0.125, 0, 0.25], ["Al", "16a", 0, 0, 0], ["Al", "24d", 0.375, 0, 0.25], ["O", "96h", 0.0307, 0.0506, 0.6489]], "relaxed_in": "r²SCAN+D4", "starting_structure": "a measured one from the Crystallography Open Database"}, "values": {"lowest_optical_vibration_at_Γ_in_cm⁻¹": 122, "highest_vibration_at_Γ_without_the_longitudinal_shift_in_cm⁻¹": 874}, "notes_on_the_results": {"notes": ["Optical vibrations at Γ in cm⁻¹, each with the element that has the largest share of its kinetic energy: 122 (×3, 82% Y), 134 (×3, 88% Y), 142 (×3, 94% Y), 143 (×3, 92% Y), 149 (×3, 92% Y), 162 (×2, 68% Y), 162 (×3, 64% Y), 169 (50% Y), 176 (76% Y), 178 (×3, 37% Al), 188 (×3, 70% Y), 217 (×3, 75% Y), 219 (×2, 63% Y), 220 (×3, 38% Al), 221 (×3, 45% Y), 225 (×3, 45% Al), 243 (×3, 49% O), 260 (×2, 39% Al), 261 (×3, 62% O), 262 (×3, 42% Y), 263 (60% O), 281 (×3, 65% Al), 285 (×3, 50% O), 292 (×3, 62% O), 295 (×3, 81% O), 305 (×3, 91% O), 312 (×3, 73% O), 315 (×2, 100% O), 320 (55% O), 330 (×3, 47% Al), 333 (×3, 55% O), 334 (85% O), 339 (×2, 55% Al), 339 (×2, 74% O), 357 (×3, 66% O), 368 (×3, 85% O), 369 (×2, 88% O), 371 (100% O), 372 (×3, 54% O), 374 (×3, 67% O), 381 (×3, 77% O), 389 (×3, 93% O), 390 (×3, 76% O), 393 (86% O), 396 (×3, 62% O), 402 (×2, 83% O), 403 (54% Al), 408 (×3, 93% O), 414 (×3, 81% O), 429 (63% O), 437 (×3, 54% O), 438 (×3, 64% O), 439 (×2, 60% O), 440 (×3, 70% O), 447 (×2, 56% O), 447 (67% O), 452 (×3, 92% O), 457 (×3, 72% Al), 473 (82% Al), 473 (×3, 71% O), 474 (×3, 93% O), 476 (×3, 66% Al), 515 (×3, 90% O), 516 (×3, 55% Al), 519 (69% O), 523 (×2, 88% O), 528 (×2, 82% O), 537 (×2, 83% O), 540 (×3, 93% O), 546 (×3, 96% O), 562 (100% O), 568 (×3, 63% O), 572 (×3, 72% O), 582 (×3, 72% O), 600 (×3, 83% O), 616 (×2, 76% O), 650 (72% O), 692 (×3, 66% O), 704 (×3, 66% O), 705 (×3, 65% O), 709 (×3, 73% O), 719 (×2, 100% O), 732 (×3, 59% O), 734 (×3, 92% O), 734 (×3, 65% O), 760 (×3, 69% O), 760 (×2, 78% O), 765 (99% O), 766 (×2, 65% O), 768 (×2, 54% O), 789 (100% O), 790 (×3, 82% O), 797 (×3, 65% O), 800 (×3, 78% O), 854 (68% O), 867 (×3, 67% O), 874 (59% O). In a polar crystal these are the transverse frequencies.", "Each element's frequency in cm⁻¹, if one of its atoms moved in every primitive cell, all in step, with the other atoms held, as a root mean square over sites and directions: Y 219, Al 496 and O 522. The root mean square of all the frequencies at Γ, with the three acoustic ones as zero, is 482 cm⁻¹."]}, "run_times": {"this_calculation": ["Our DFT code, r²SCAN+D4 finite-difference Γ-point phonons with their ground state (80 atoms, 3×3×3 k-mesh): 12 min on 16 vCPUs (Intel Xeon)."]}}